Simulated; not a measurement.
{"formula": "ScSnF5", "space_group": "C2/c", "property": "large polarons", "method": {"name": "r²SCAN, by Fröhlich's model and Feynman's solution of it, from the band masses, the Born charges and the vibrations at Γ", "program": "dft", "known_error": "In our tests on six simple semiconductors and halides, the electrons' coupling lay within 20% of the value that follows from measurements in five (listed by Devreese, arXiv:cond-mat/0004497) and was half of it in CuCl (whose measured phonon we took from memory), and holes, edges of d or f bands and compounds of Pb, Bi or Po weren't tested."}, "notes": ["Spin–orbit coupling is left out. Where an edge is made of the levels of Sn, other than s levels, it can change that carrier's mass severalfold, and the other values change with the mass.", "Masses are in electron masses, at the polar phonons' energy from each band edge, and α is the Fröhlich coupling. The model leaves out short-range forces, which can trap a carrier whatever its α.", "Here k is in the reciprocal vectors of the cell that is given.", "The remaining notes are on the crystal's structure and ground state.", "The gap of a halide in r²SCAN is typically 25 to 35% too narrow, by our tests."], "caution": "Some of these results are doubtful; see the notes after them.", "structure": {"cell": {"a": 8.151, "b": 7.358, "c": 7.788, "beta": 105.13}, "sites": [["Sc", "4a", 0, 0, 0], ["Sn", "4e", 0, 0.5266, 0.25], ["F", "4e", 0, 0.0774, 0.25], ["F", "8f", 0.0662, 0.2558, 0.6008], ["F", "8f", 0.2442, 0.0683, 0.0531]], "relaxed_in": "r²SCAN", "starting_structure": "a calculated one from the Alexandria database"}, "values": {"electron_frohlich_coupling": null, "electron_polaron_binding_meV": null, "electron_polaron_mass_m_e": null, "hole_frohlich_coupling": null, "hole_polaron_binding_meV": null, "hole_polaron_mass_m_e": null, "mean_longitudinal_polar_phonon_meV": null}, "ground_state": {"method": "r²SCAN", "program": "dft", "energy_above_hull_meV_per_atom": 35, "magnetic_order": "none"}, "notes_on_the_results": {"notes": ["A vibration at Γ is imaginary, at 38i cm⁻¹, so the crystal would distort. That vibration's kinetic energy is 96% F.", "ε∞ is 2.68. What follows is for the undistorted crystal, and leaves out any vibration that stays imaginary with the long wave's own field. By the others, 1/ε∞ − 1/ε₀, as a mean over directions, is 0.286. The longitudinal polar modes that screen most lie between 23 and 75 meV. One mean stands for them only roughly. Of all this, only ε∞ counts as a value.", "Electrons, at the zone-boundary point k = (1, 0, 0): the conductivity mass is 1.0, and α uses ⟨√m⟩² = 1.1. Summed over the polar modes, α is 5.25, and with a mean phonon of 50 meV the length √(ħ/2mω) is 8.2 Å. The polaron is bound by 284 meV, and its mass is 7.1. With the band's anisotropy, the coupling is taken to add to the polaron's mass as α = 6.05 would in a round band. By direction and band, the masses run from about 0.55 to 2.4 or more, so one mass stands for them only roughly. The polaron's mass is unsure, since at so strong a coupling it rises steeply with any error in α, and the carrier may trap itself. Another valley at Γ, 0.10 eV further from the gap, is left out. None of these numbers for the electrons counts as a value, since the crystal would distort.", "Holes, at Γ: the conductivity mass is 1.8, and α uses ⟨√m⟩² = 1.9. Summed over the polar modes, α is 6.81, and with a mean phonon of 49 meV the length √(ħ/2mω) is 6.4 Å. The polaron is bound by 386 meV, and its mass is 31. The polaron's binding and mass are unsure, since so strongly coupled a carrier may well trap itself and hop, which a large polaron's model doesn't describe. None of these numbers for the holes counts as a value, since the crystal would distort, and since in r²SCAN another valley at the zone-boundary point k = (1, 0, 0), or a flat stretch of the band, lies within 0.05 eV of their edge, and the model leaves that out.", "The remaining notes are on the crystal's structure and ground state.", "The crystal's relaxation moved far from the starting structure."]}, "run_times": {"this_property": ["r²SCAN DFPT Γ-point phonons, permittivity and Born charges with their ground state (14 atoms, 45 k-points, further k-points of its own for the field's response): 41 s on 16 vCPUs (AMD EPYC).", "r²SCAN single point with band energies, 2 runs (14 atoms, 45 k-points, bands at 105 k-points): 8 s each on 16 vCPUs (AMD EPYC).", "r²SCAN single point with band energies, 4 runs (14 atoms, 45 k-points, bands at 5 k-points): 5 to 7 s each on 4 vCPUs (AMD EPYC), summing to 23 s.", "Together these used 17 vCPU-minutes."]}}